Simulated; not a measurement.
{"formula": "LaCu6Zn6", "space_group": "Immm", "property": "plasma frequency and Fermi velocity", "method": {"name": "r²SCAN", "program": "The DFT code and BoltzTraP2 26.3.1", "known_error": "In our tests on 28 metals, its plasma frequencies missed the measured ones by 13% in the median and were mostly too high, most of all in the magnets Fe and FeSn, at 1.7 and 2.6 times the measured."}, "notes": ["BoltzTraP2 interpolated the bands from 12189 irreducible k-points. The sums over the Fermi surface are at 300 K, without spin–orbit coupling. The plasma frequency is Drude's, unscreened. All electrons are taken to have one mean free path λ, which isn't calculated. Correlations that make electrons heavier are left out."], "values": {"plasma_frequency_eV": 4.28, "rms_fermi_velocity_1e5_m_per_s": 4.88, "resistivity_times_mean_free_path_1e-16_ohm_m2": 14.2, "lowest_plasma_frequency_eV": 4.02, "highest_plasma_frequency_eV": 4.67, "resistivity_times_mean_free_path_along_best_axis_1e-16_ohm_m2": 12.5, "resistivity_times_mean_free_path_along_worst_axis_1e-16_ohm_m2": 15.6}, "structure": {"cell": {"a": 4.859, "b": 8.725, "c": 8.877}, "sites": [["La", "2a", 0, 0, 0], ["Cu", "4h", 0, 0.2669, 0.5], ["Cu", "8k", 0.25, 0.25, 0.25], ["Zn", "4g", 0, 0.3513, 0], ["Zn", "4i", 0, 0, 0.3542], ["Zn", "4j", 0.5, 0, 0.2206]], "relaxed_in": "r²SCAN", "starting_structure": "a calculated one from the Alexandria database"}, "ground_state": {"method": "r²SCAN", "program": "dft", "energy_above_hull_meV_per_atom": 52, "magnetic_order": "none"}, "notes_on_the_results": {"notes": ["The plasma frequency is 4.67 eV along b, 4.13 along c and 4.02 along a, with a root mean square of 4.28. On their own k-mesh, these sums have 0.43 states per eV and atom at the Fermi level.", "The resistivity times λ is 12.5 × 10⁻¹⁶ Ω m² along b, 14.8 along c and 15.6 along a, with a harmonic mean of 14.2."]}, "run_times": {"this_property": ["r²SCAN single point with band energies, 28 runs (13 atoms, 256 k-points): from 13 s (bands at 72 k-points) to 44 s (bands at 937 k-points) on 16 vCPUs, summing to 15 min.", "BoltzTraP2, band interpolation and Boltzmann transport, 4 runs (13 atoms): from 5 s (7 bands, 72 irreducible k-points) to 14 s (8 bands, 1,408 irreducible k-points) on 4 vCPUs (Intel Xeon), summing to 33 s.", "BoltzTraP2, band interpolation and Boltzmann transport, 2 runs (13 atoms, 8 bands): 95 s (4,508 irreducible k-points) and 12 min (12,189 irreducible k-points) on 32 vCPUs.", "Together these used 11 vCPU-hours."]}}